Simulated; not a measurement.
{"material": "amorphous SiO₂/largely crystalline HfO₂ with an oxide layer of 75% Mg and 25% Ca", "family": "dipole layers between amorphous silica and largely crystalline hafnia", "design": {"dopant": "Mg", "codopant": "Ca", "share": 25}, "added_cations_1e14_per_cm2": {"Ca": 1.81, "Mg": 5.44}, "method": "Learned potentials made this structure. NEP89 quenched the two films, and PET-MAD relaxed them, and then, with every mass set to 25 u, melted the middle of the stack at 5000 K, held it at 3200 K for 4.5 ps, cooled it to 1400 K in 9 ps and then to 100 K, and relaxed it. r²SCAN at 500 eV (PAW, Γ point, dipole correction) then relaxed it for up to 12 steps, towards 0.12 eV/Å. Atoms tagged 0 stayed where the potentials put them, and those tagged 2 moved as one body. The undoped stacks' and crystalline oxides' values were calculated beforehand in the DFT code, with the same PAW files. A threshold shift is the vacuum step of a blank, which is the same stack with a layer of HfO₂, less this stack's.", "check_against_measurements": "This method missed its check: for six elements, differences between mean shifts were 0.32 V off, where 0.25 was allowed and predicting no change gives 0.44. That supports a large change's direction, and not its size. The other quantities are unchecked. No measured shift was compared for Ca.", "limits": "There is no silicon channel, gate metal or fixed charge, and the layer was put at the interface by hand. The potentials have no explicit long-range electrostatics. PET-MAD's energies favour large dipoles more than r²SCAN's do, so it probably exaggerates differences between layers. The slab's free faces can set its gap. The melt's height is fixed by an assumed volume for each oxide, which the added thickness mostly repeats.", "note": "This is one small glass. Its step scatters from glass to glass by 0.6 to 1.2 V, depending on the layer, so only the mean of many is a prediction. A state's shares are as the DFT code divides it among the atoms, and another division would give other shares.", "zero_of_the_shifts": "The blank only adds HfO₂ to HfO₂, which should shift nothing, yet its vacuum step lies 0.26 ± 0.05 V from that of the stack with no layer, for an unknown cause. So the zero of these shifts is unsure by about that much, and those from the blank were mostly more negative than the measured ones.", "threshold_shift_of_all_cells_V": {"mean": -0.391, "standard_error": 0.074, "cells": 128, "mean_from_the_stack_with_no_layer": -0.126}, "r2SCAN": {"vacuum_step_hafnia_less_silica_eV": -1.058, "slab_gap_eV": 3.983, "highest_filled_state_shares": {"O": 0.94, "Si": 0.04, "Hf": 0.01, "Mg": 0.01, "Ca": 0.0}, "lowest_empty_state_shares": {"O": 0.41, "Si": 0.0, "Hf": 0.59, "Mg": 0.0, "Ca": 0.0}, "threshold_shift_V": -0.803, "largest_force_left_eV_per_angstrom": 0.115, "dopants": {"Ca": {"effective_coordination_number": 4.33, "oxygen_bond_angstrom": 2.319, "share_of_its_oxygens_on_Si": 0.75, "share_of_its_oxygens_on_Hf": 0.25}, "Mg": {"effective_coordination_number": 4.08, "oxygen_bond_angstrom": 2.017, "share_of_its_oxygens_on_Si": 0.83, "share_of_its_oxygens_on_Hf": 0.33}}, "Si_O_Si_bridges": 36, "oxygens_on_one_Si": 24, "O_O_bonds": 0}, "structure_from_the_learned_potentials": {"cell_angstrom": [10.5, 10.5, 28.0], "elements": "O O O O Si O Si O O O O O Si O O Si Si Si O Si Si O O O Si O Si O O Si O O O Si O O O O O Si Si O O Si O O O O O Si Si O O O O O O Si Si O Si O O O Si Si O O Si O O Si O Hf Hf O O O O O O O O O O O O Hf O O Hf Hf O O O Hf Hf O O Hf O Hf Hf O Hf Hf Hf Hf O O Hf O Hf O O O O O O O O O O Hf O O O O Hf Hf Hf Hf O O O O Hf O Hf O O Hf O O Mg O Mg Mg O Mg O O O Mg O O Ca Mg Ca O", "tags": "0100111100100001010001101111000100100000111011001000101111110001101011012121122222111221122212221112111211211122221211112111212221121222222121111111111111111111", "positions_angstrom": [[7.958, 3.794, 7.745], [6.037, 8.414, 10.137], [5.118, 6.359, 5.445], [9.864, 5.05, 6.194], [2.87, 9.772, 9.634], [0.682, 2.863, 9.809], [2.992, 4.316, 11.111], [4.749, 8.488, 13.718], [9.252, 0.925, 7.896], [0.346, 1.408, 5.763], [5.754, 2.075, 11.618], [6.62, 9.999, 7.759], [1.799, 3.466, 8.707], [5.679, 4.941, 7.534], [5.818, 0.955, 5.586], [0.7, 6.297, 11.904], [1.825, 1.175, 6.441], [6.968, 7.666, 11.298], [1.164, 7.209, 6.652], [4.845, 2.131, 6.137], [5.746, 4.946, 5.901], [6.692, 3.466, 9.832], [3.026, 3.236, 12.299], [1.703, 10.051, 6.446], [0.891, 1.382, 10.442], [4.232, 5.29, 11.221], [9.293, 5.814, 15.729], [2.178, 0.715, 9.746], [5.318, 7.782, 7.775], [0.31, 5.913, 7.226], [3.46, 8.271, 6.1], [4.256, 4.906, 16.062], [8.858, 8.914, 8.925], [5.643, 9.071, 8.708], [2.733, 9.083, 11.065], [2.117, 8.838, 8.525], [7.311, 4.863, 5.436], [4.976, 3.59, 5.385], [1.847, 2.175, 7.729], [2.095, 8.552, 6.927], [9.44, 7.495, 9.559], [0.389, 5.571, 16.008], [7.624, 0.81, 9.979], [9.296, 1.217, 6.267], [8.293, 4.704, 15.004], [3.116, 3.711, 9.568], [4.357, 10.012, 9.026], [9.771, 6.56, 8.251], [8.208, 7.02, 10.479], [6.4, 3.652, 8.218], [5.002, 7.804, 6.175], [8.697, 2.614, 5.691], [0.156, 7.491, 10.711], [8.28, 0.032, 5.717], [10.131, 0.29, 10.253], [9.614, 2.834, 16.625], [1.676, 5.301, 11.073], [8.878, 0.068, 9.209], [6.149, 9.295, 13.686], [10.048, 5.466, 12.587], [6.719, 10.214, 6.122], [3.318, 1.574, 5.863], [5.481, 2.404, 7.647], [0.948, 1.313, 12.032], [9.974, 1.754, 15.515], [8.514, 4.124, 6.248], [1.619, 7.307, 12.837], [6.064, 8.851, 5.497], [7.128, 2.143, 10.847], [8.37, 2.519, 11.879], [1.253, 4.799, 7.958], [3.066, 3.971, 16.682], [6.338, 2.466, 20.792], [0.647, 9.514, 17.701], [7.803, 2.464, 22.184], [9.06, 7.154, 14.907], [7.55, 1.186, 18.115], [1.085, 5.967, 20.795], [1.086, 9.471, 20.791], [1.088, 2.47, 20.801], [9.061, 9.48, 20.594], [3.849, 7.72, 22.55], [5.102, 0.762, 19.019], [6.251, 2.574, 16.324], [9.148, 9.368, 17.119], [6.656, 4.212, 22.614], [3.812, 9.481, 20.595], [6.276, 4.376, 15.484], [3.126, 1.196, 14.274], [3.848, 4.218, 22.561], [5.225, 7.715, 21.085], [7.808, 5.963, 22.183], [10.164, 0.599, 18.889], [1.411, 7.719, 22.603], [9.064, 2.467, 20.602], [5.219, 0.717, 21.084], [6.633, 0.375, 15.974], [10.261, 2.446, 14.059], [4.601, 0.196, 16.383], [10.47, 0.72, 21.086], [2.503, 10.279, 17.78], [8.012, 9.591, 18.692], [4.412, 9.485, 18.127], [6.661, 7.714, 22.61], [7.389, 5.84, 18.717], [2.812, 1.225, 16.191], [7.808, 9.468, 22.18], [5.808, 2.542, 18.368], [8.956, 5.906, 17.373], [7.607, 3.746, 18.626], [2.558, 5.967, 22.18], [6.335, 9.466, 20.795], [2.556, 2.468, 22.189], [9.095, 4.218, 22.558], [5.242, 4.458, 18.949], [1.404, 0.716, 22.613], [3.776, 2.679, 17.429], [5.747, 3.856, 13.74], [0.489, 7.708, 18.727], [10.421, 4.152, 18.965], [9.095, 0.716, 22.559], [5.096, 7.681, 19.022], [6.265, 5.965, 17.048], [0.502, 5.788, 18.002], [6.652, 0.717, 22.609], [10.044, 9.675, 13.231], [3.846, 0.72, 22.557], [1.407, 4.22, 22.615], [10.473, 7.719, 21.082], [9.178, 2.465, 18.491], [9.402, 9.064, 14.998], [10.472, 4.216, 21.089], [3.628, 7.811, 16.975], [9.062, 5.969, 20.598], [9.1, 7.72, 22.551], [3.815, 5.964, 20.598], [2.557, 9.471, 22.179], [3.813, 2.472, 20.603], [5.22, 4.213, 21.089], [7.799, 7.704, 19.084], [6.336, 5.962, 20.798], [4.356, 6.202, 17.897], [0.789, 8.712, 15.871], [0.721, 0.841, 16.081], [9.575, 1.022, 12.658], [2.483, 5.094, 17.771], [1.756, 2.404, 13.487], [4.694, 1.954, 13.199], [7.093, 8.918, 12.372], [5.837, 4.539, 11.869], [7.197, 9.117, 14.97], [5.93, 0.422, 13.982], [6.275, 6.465, 12.045], [0.941, 9.056, 11.96], [8.692, 0.749, 15.229], [2.104, 3.201, 15.677], [4.02, 7.386, 11.825], [9.13, 3.931, 13.201], [2.736, 8.027, 14.892], [6.395, 9.47, 17.494]]}, "structure_after_r2SCAN": {"cell_angstrom": [10.5, 10.5, 28.0], "elements": "O O O O Si O Si O O O O O Si O O Si Si Si O Si Si O O O Si O Si O O Si O O O Si O O O O O Si Si O O Si O O O O O Si Si O O O O O O Si Si O Si O O O Si Si O O Si O O Si O Hf Hf O O O O O O O O O O O O Hf O O Hf Hf O O O Hf Hf O O Hf O Hf Hf O Hf Hf Hf Hf O O Hf O Hf O O O O O O O O O O Hf O O O O Hf Hf Hf Hf O O O O Hf O Hf O O Hf O O Mg O Mg Mg O Mg O O O Mg O O Ca Mg Ca O", "tags": "0100111100100001010001101111000100100000111011001000101111110001101011012121122222111221122212221112111211211122221211112111212221121222222121111111111111111111", "positions_angstrom": [[7.958, 3.794, 7.745], [6.027, 8.4, 10.125], [5.118, 6.359, 5.445], [9.864, 5.05, 6.194], [2.872, 9.787, 9.617], [0.685, 2.881, 9.804], [3.081, 4.388, 11.003], [4.757, 8.594, 13.53], [9.252, 0.925, 7.896], [0.346, 1.408, 5.763], [5.631, 1.728, 11.381], [6.62, 9.999, 7.759], [1.799, 3.466, 8.707], [5.679, 4.941, 7.534], [5.818, 0.955, 5.586], [0.748, 6.322, 11.816], [1.825, 1.175, 6.441], [6.999, 7.722, 11.283], [1.164, 7.209, 6.652], [4.845, 2.131, 6.137], [5.746, 4.946, 5.901], [6.647, 3.466, 9.848], [3.064, 3.339, 12.212], [1.703, 10.051, 6.446], [0.908, 1.389, 10.408], [4.346, 5.336, 11.016], [9.256, 5.854, 15.486], [2.185, 0.732, 9.699], [5.318, 7.782, 7.775], [0.31, 5.913, 7.226], [3.46, 8.271, 6.1], [4.216, 4.973, 15.728], [8.858, 8.914, 8.925], [5.643, 9.071, 8.708], [2.724, 9.112, 11.048], [2.117, 8.838, 8.525], [7.311, 4.863, 5.436], [4.976, 3.59, 5.385], [1.847, 2.175, 7.729], [2.095, 8.552, 6.927], [9.437, 7.496, 9.541], [0.346, 5.609, 15.759], [7.632, 0.765, 9.916], [9.296, 1.217, 6.267], [8.258, 4.743, 14.77], [3.149, 3.702, 9.503], [4.357, 10.012, 9.026], [9.771, 6.56, 8.251], [8.206, 7.016, 10.457], [6.4, 3.652, 8.218], [5.002, 7.804, 6.175], [8.697, 2.614, 5.691], [0.168, 7.512, 10.655], [8.28, 0.032, 5.717], [10.151, 0.292, 10.224], [9.59, 2.918, 16.398], [1.802, 5.422, 10.969], [8.895, 0.054, 9.192], [6.154, 9.397, 13.545], [10.11, 5.421, 12.424], [6.719, 10.214, 6.122], [3.318, 1.574, 5.863], [5.481, 2.404, 7.647], [0.969, 1.324, 11.987], [9.958, 1.813, 15.315], [8.514, 4.124, 6.248], [1.61, 7.341, 12.777], [6.064, 8.851, 5.497], [7.04, 2.04, 10.786], [8.25, 2.498, 11.817], [1.253, 4.799, 7.958], [3.026, 4.061, 16.382], [6.328, 2.534, 20.537], [0.615, 9.596, 17.511], [7.792, 2.532, 21.929], [9.009, 7.195, 14.67], [7.516, 1.265, 17.828], [1.074, 6.034, 20.54], [1.075, 9.539, 20.536], [1.077, 2.537, 20.546], [9.05, 9.547, 20.339], [3.839, 7.788, 22.296], [5.091, 0.848, 18.777], [6.209, 2.688, 16.078], [9.107, 9.458, 16.932], [6.645, 4.28, 22.359], [3.802, 9.548, 20.34], [6.23, 4.442, 15.173], [3.112, 1.212, 14.098], [3.837, 4.286, 22.306], [5.215, 7.782, 20.83], [7.797, 6.031, 21.928], [10.165, 0.704, 18.658], [1.4, 7.787, 22.349], [9.053, 2.535, 20.347], [5.209, 0.784, 20.829], [6.632, 0.465, 15.813], [10.242, 2.513, 13.873], [4.59, 0.287, 16.206], [10.459, 0.787, 20.831], [2.479, 10.342, 17.569], [7.944, 9.62, 18.489], [4.386, 9.55, 17.912], [6.65, 7.782, 22.355], [7.315, 5.901, 18.443], [2.801, 1.289, 15.994], [7.797, 9.536, 21.926], [5.772, 2.637, 18.117], [8.912, 5.966, 17.127], [7.58, 3.822, 18.419], [2.547, 6.034, 21.926], [6.324, 9.534, 20.54], [2.546, 2.536, 21.934], [9.085, 4.286, 22.303], [5.221, 4.564, 18.686], [1.393, 0.784, 22.358], [3.744, 2.797, 17.169], [5.806, 3.841, 13.42], [0.454, 7.771, 18.505], [10.411, 4.213, 18.71], [9.084, 0.784, 22.304], [5.09, 7.706, 18.764], [6.229, 6.024, 16.752], [0.456, 5.855, 17.753], [6.642, 0.784, 22.355], [10.018, 9.704, 13.088], [3.835, 0.787, 22.302], [1.396, 4.288, 22.36], [10.462, 7.787, 20.827], [9.143, 2.535, 18.25], [9.357, 9.097, 14.836], [10.461, 4.284, 20.835], [3.601, 7.906, 16.739], [9.052, 6.037, 20.343], [9.089, 7.788, 22.296], [3.804, 6.032, 20.343], [2.546, 9.539, 21.924], [3.802, 2.539, 20.348], [5.209, 4.281, 20.834], [7.791, 7.745, 18.868], [6.326, 6.03, 20.544], [4.331, 6.274, 17.601], [0.742, 8.76, 15.7], [0.701, 0.905, 15.884], [9.546, 1.044, 12.553], [2.448, 5.19, 17.462], [1.758, 2.509, 13.375], [4.67, 1.985, 12.999], [7.161, 9.019, 12.275], [5.984, 4.666, 11.629], [7.167, 9.179, 14.844], [5.946, 0.512, 13.84], [6.312, 6.545, 12.077], [0.919, 9.085, 11.88], [8.683, 0.811, 15.016], [2.073, 3.266, 15.393], [4.031, 7.403, 11.712], [9.105, 3.939, 13.029], [2.714, 8.206, 14.696], [6.355, 9.516, 17.298]]}, "run_times": ["melt and quench of 2 cells with the learned potential PET-MAD, 64 runs (160 atoms): 2,763 to 6,867 s each on 4 vCPUs (AMD EPYC).", "r²SCAN relaxation, 128 runs (160 atoms): 96 to 1,149 s each on 16 vCPUs (AMD EPYC, Intel Xeon).", "HSE06 single point, 4 runs (160 atoms): 396 to 776 s each on 16 vCPUs (AMD EPYC, Intel Xeon)."]}